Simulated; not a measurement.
{"formula": "HfB2O5", "space_group": "P2_1/c", "property": "orbital make-up of the electronic states", "method": {"name": "r²SCAN, with Löwdin's projections of the states", "program": "our DFT code", "known_error": "In our tests on 61 crystals, our DFT code and VASP agreed within 0.05 eV on a centre and 1 point on a share nine times in ten, but another choice of orbitals often changes a share by 10 to 60% of itself, and typically moves a centre by 0.1 eV, or by 0.3 for an early metal's d and 0.7 for a metal's p."}, "notes": ["Our DFT code projects the states on free atoms' orbitals, made orthogonal by Löwdin's method, and our own script averages over energy, so counts and shares are approximate.", "A shell's centre is the mean energy of the middle 80% of its filled states, over all its element's atoms, and its marks are the means around their 10% and 90% points. Its count includes its share of the bonds, so a formally empty shell has one too.", "What a shell has below the lowest energy that is counted, as in the 2s bands of N, O and F, is left out, so its count can be short.", "Energies are from the valence-band top, and states are counted down to −12 eV. A shell may have gaps between its marks, so its centre is a mean and needn't be a level. Weight in a distant band can pull a mark far out, and the centre too.", "The shares of the highest filled and the lowest empty state are means over any states that are degenerate with them. Those within 0.3 eV can differ, since a flatter band nearby can outweigh that state.", "The rest of the states lies in shells that aren't named, such as most elements' outer s, or in no orbital, as between the atoms. Most metals' empty p shells aren't projected on, so their neighbours' counts and shares take in part of that weight.", "These states are calculated without spin–orbit coupling, which would split Hf 5d.", "The remaining notes are on the crystal's structure and ground state.", "The gap in r²SCAN is typically 20 to 30% too narrow, by our tests."], "structure": {"cell": {"a": 4.384, "b": 6.906, "c": 8.97, "beta": 90.72}, "sites": [["Hf", "4e", 0.0012, 0.1123, 0.1707], ["B", "4e", 0.4643, 0.0869, 0.6664], ["B", "4e", 0.4727, 0.7293, 0.5764], ["O", "4e", 0.2132, 0.5903, 0.8206], ["O", "4e", 0.2315, 0.5971, 0.532], ["O", "4e", 0.3051, 0.1551, 0.8082], ["O", "4e", 0.3294, 0.6047, 0.1503], ["O", "4e", 0.3471, 0.2217, 0.5547]], "relaxed_in": "r²SCAN", "starting_structure": "a calculated one from the Materials Project"}, "values": {"filled_shells": {"Hf 5d": {"electrons_per_atom": 1.6, "centre_eV": -3.59, "lower_mark_eV": -6.5, "upper_mark_eV": -1.2}, "B 2p": {"electrons_per_atom": 1.0, "centre_eV": -5.54, "lower_mark_eV": -8.0, "upper_mark_eV": -3.0}, "O 2p": {"electrons_per_atom": 4.9, "centre_eV": -3.21, "lower_mark_eV": -7.1, "upper_mark_eV": -0.5}}, "shares_within_0.3_eV_of_the_valence_band_top_percent": {"O 2p": 96, "Hf 5d": 2, "the rest": 1}, "shares_within_0.3_eV_of_the_conduction_band_bottom_percent": {"Hf 5d": 82, "O 2p": 11, "B 2p": 2, "the rest": 6}, "shares_of_the_highest_filled_state_percent": {"O 2p": 97, "Hf 5d": 1, "the rest": 1}, "shares_of_the_lowest_empty_state_percent": {"Hf 5d": 74, "O 2p": 11, "B 2p": 2, "the rest": 14}}, "ground_state": {"method": "r²SCAN", "program": "our DFT code", "energy_above_hull_meV_per_atom": 0, "magnetic_order": "none"}, "run_times": {"this_property": ["Our DFT code, r²SCAN single point with density of states (32 atoms, 72 k-points, 728-point k-mesh for the density of states): 56 s on 16 vCPUs (AMD EPYC)."]}}